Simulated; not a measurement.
{"formula": "Ca2MgReN4", "space_group": "Pmn2_1", "property": "band gap", "method": {"name": "HSE06, without phonons or spin–orbit coupling", "program": "dft", "known_error": "We have no test on such magnets, and in our tests on 44 magnetic insulators of 3d metals HSE06 missed the measured gap by 0.7 eV on average."}, "notes": ["Whether the gap is direct is judged in the zone of the magnetic cell, which is twice as large as the crystal's primitive cell and folds its bands.", "Spin–orbit coupling, which is left out, may change this gap.", "An atomic sphere holds only a third to three quarters of a 4d or 5d ion's spin.", "The remaining notes are on the crystal's structure and ground state.", "r²SCAN can choose the wrong magnetic order, or give one to a crystal that really has none."], "caution": "Some of these results are doubtful; see the notes after them.", "values": {"band_gap_eV": 0.91, "gap_type": "indirect", "least_direct_gap_eV": 0.98, "band_gap_with_spin_orbit_eV": null, "sizes_of_the_largest_moments_within_atomic_spheres_μB": {"Re": 0.31}}, "structure": {"cell": {"a": 7.135, "b": 6.261, "c": 5.514}, "sites": [["Ca", "4b", 0.2441, 0.1761, 0], ["Mg", "2a", 0, 0.3546, 0.4912], ["Re", "2a", 0, 0.6701, 0.9821], ["N", "2a", 0, 0.4035, 0.1202], ["N", "2a", 0, 0.6545, 0.651], ["N", "4b", 0.232, 0.8004, 0.0583]], "relaxed_in": "r²SCAN", "starting_structure": "a calculated one from the Alexandria database"}, "ground_state": {"method": "r²SCAN", "program": "dft", "energy_above_hull_meV_per_atom": 46, "band_gap_eV": 0.27, "band_gap_with_spin_orbit_eV": 0.21, "magnetic_order": "antiferromagnetic"}, "notes_on_the_results": {"notes": ["HSE06 can hold up moments and open a false gap in a compound of a 4d or 5d metal that is really a metal, as many ruthenates and molybdates are.", "HSE06 with spin–orbit coupling isn't set up here for magnets. The change that the coupling makes in r²SCAN would leave a gap of 0.85 eV, but what it does to this partly filled shell there needn't hold in HSE06."]}, "run_times": {"this_property": ["HSE06 single point with band energies, 3 runs (32 atoms, 18 k-points, bands at 8 k-points, spin-polarised): 2.0 to 5.7 min each on 16 vCPUs (Intel Xeon), summing to 10 min.", "PBEsol+U single point, 2 runs (32 atoms, 6 k-points, spin-polarised): 15 to 20 s each on 4 vCPUs (Intel Xeon).", "PBEsol+U search for the lowest filling of the orbitals (32 atoms, 6 k-points, spin-polarised, light settings): 2.5 min on 4 vCPUs (Intel Xeon).", "Together these used 2.9 vCPU-hours."]}}